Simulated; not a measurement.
{"formula": "La9In3C2", "space_group": "P-3m1", "property": "electric field gradients and quadrupole couplings", "method": {"name": "r²SCAN", "program": "dft", "known_error": "In our tests on 74 crystals, none a known magnet or with a U, 83 quadrupole couplings lay typically 10% from the measured ones, but small ones can be far off, and in four salts with nearly degenerate d orbitals Fe's Mössbauer splittings were mostly 1.6 to 3 times too large."}, "notes": ["Spin–orbit coupling is left out, which can move the gradients at and beside In. In our tests it moved some heavy elements' by next to nothing, and Bi's in Bi₂Se₃ by over half.", "The gradients are those of the magnetic state, whose order, uneven filling of the orbitals or slight distortion can give a site a gradient or an asymmetry that the structure's symmetry forbids.", "The remaining notes are on the crystal's structure and ground state.", "r²SCAN can give a metal moments that are too large, or that the real one lacks, and can choose the wrong order."], "caution": "Some of these results are doubtful; see the notes after them.", "values": {"sites": null}, "structure": {"cell": {"a": 7.339, "c": 9.027}, "sites": [["La", "3e", 0.5, 0, 0], ["La", "6i", 0.1707, 0.8293, 0.329], ["In", "1a", 0, 0, 0], ["In", "2d", "1/3", "2/3", 0.6665], ["C", "2d", "1/3", "2/3", 0.1808]], "relaxed_in": "r²SCAN", "starting_structure": "a calculated one from the Alexandria database"}, "ground_state": {"method": "r²SCAN", "program": "dft", "energy_above_hull_meV_per_atom": 0, "magnetic_order": "ferromagnetic", "kind_of_order_is_decided_in_this_method": false}, "notes_on_the_results": {"notes": ["The gradients are for atoms at rest. Vzz is the tensor's principal value of largest size, in 10²¹ V/m², and η its asymmetry. C_Q is the size of eQVzz/h, for ¹¹⁵In, which has spin 9/2 and Q = +772 mb (Stone, IAEA, INDC(NDS)-0833, 2021). A site's number counts its element's sites in the structure's order. None is given as a value, since a gradient at In didn't settle.", "The gradient at In1 didn't settle, since its Vzz of about −0.11 changes by 0.08 on a coarser mesh of k-points.", "The gradient at In2 didn't settle, since its Vzz of about +0.18 changes by 0.08 on a coarser mesh of k-points.", "Vzz at other sites: La1 −26.0, La2 −1.92, C +0.15.", "At another element's site that isn't called unsure, a coarser mesh of k-points may change the gradient by up to a quarter, or by 0.04 × 10²¹ V/m² where it is small.", "The remaining notes are on the crystal's structure and ground state.", "The magnetic order is undecided, since a rougher run with opposed spins, which are slight within the atomic spheres, ended near or below parallel spins and wasn't followed up."]}, "run_times": {"this_property": ["r²SCAN single point with electric field gradients, 2 runs (14 atoms, spin-polarised): 36 s (288 k-points) and 52 s (525 k-points) on 16 vCPUs (AMD EPYC)."]}}